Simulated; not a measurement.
{"defect": "Ge in place of Si", "place": "0.7 Å into the Si from interface 1, the (001) interface of Si₀.₅Ge₀.₅ under Si", "stack": "Si₀.₅Ge₀.₅ on Si(001)", "series": ["Ge on the Si site of Si in a stack of Si₀.₅Ge₀.₅ on Si(001), by its depth at interface 1, the (001) interface of Si₀.₅Ge₀.₅ under Si"], "model": "The clean cell has 240 atoms and is 12.2 × 12.2 Å in the plane. It repeats 17 Å of Si₀.₅Ge₀.₅ and 16 Å of Si, with no vacuum. The cell is a coherent (001) superlattice of 17 Å of Si₀.₅Ge₀.₅ and 16 Å of Si, with Si's r²SCAN lattice constant in the plane (a = 5.444 Å). The Si₀.₅Ge₀.₅ is compressed by 1.9%. The alloy is quasi-random, with nearly its mean composition in each plane, and its band edges are those of a small cell that was chosen to match larger random ones'. It was built from the ideal lattices, and r²SCAN relaxed its atoms and, with the alloy ordered, its period.", "method": "Plane-wave PAW DFT in our DFT code, with waves that fade out about a cutoff of 510 eV and end at 561, the one k-point (¼, ¼, ¼) and 0.01 eV of Gaussian smearing. The meta-GGA r²SCAN and the screened hybrid HSE06 each relaxed all the atoms, at a fixed lattice. The learned potential PET-MAD, which knows no charge, relaxed 46 starts near this site and proposed 4 forms. Rough neutral single points, and then the relaxed states' orbitals, suggested which charges could be stable with the Fermi level between about -0.5 and 1.1 eV on HSE06's scale below. No charge past ±4 was tried, nor past ±2 in a cell that differs from the clean one only by an O atom or an added H. r²SCAN relaxed the likeliest forms, and some that were built by rule, with the charge +2, +1 or 0. In each charge that it held, it also relaxed any new form among the lowest two that another learned potential found from those forms and 32 or more distortions. That search had two rounds, whose starts and forms are counted together, repeats included. The second had more and other distortions, and handed up to twice as many forms to r²SCAN. HSE06 relaxed the lowest of them and further starts, with the charge 0. Each charge's lowest state was then solved again, in every functional, with a free spin and a search for lower electronic states. A charge counts only if it stays at the defect. Its periodic images are removed by this study's own solution of Komsa and Pasquarello's model, with a Gaussian charge and a fitted dipole between layers of calculated permittivity, lined up at the far atoms. As a check, HSE06 relaxed each state again in a cell of twice the area, without that search. A layer's band edges are calculated apart, in the same functional on a k-mesh, and lined up by the potential at its inner atoms. They are the bulk material's, and lack a thin layer's confinement, though a monolayer's are those of the lone sheet. A crystal's have r²SCAN's shift from spin–orbit coupling, which nothing else has, and a glass's lie in the tails of its bands. No energy has vibrations or temperature.", "known_errors": "Against 10 measured levels of dangling bonds at Si and SiC under SiO₂, HSE06 was 0.58 eV off on average (28% of the gap). That failed our check, as it did no better between like cases than predicting no change. On Si its +1/0 levels were on average 0.31 eV too low (28%), and its 0/−1 levels 0.13 eV too high (12%). On SiC those of a C adatom over a second-layer C, which may not be the measured centre, were 2.01 eV too high (62%). Against 46 measured levels of main-group defects in bulk crystals, placed in the middle of such stacks' channels, HSE06 gave a value for 43, and was 0.13 eV off on average (7% of the gap). That missed our marks, but beat predicting no change between like cases. Against 24 measured levels of transition metals placed likewise, HSE06 was 0.18 eV off on average (13% of the gap). That passed our check. Against 7 measured valence offsets of heterojunctions, HSE06 was 0.12 eV off on average (23% of their size). That missed our marks, but beat predicting no change between like cases. HSE06's isotropic hyperfine couplings were a median of 22% from 9 measured ones. That missed our marks, but beat predicting no change between like cases. This stack's HSE06 barrier for holes from Si₀.₅Ge₀.₅ into Si, as a mean over its interfaces, is 0.15 eV (42%) over one laboratory's measurement. A 4×4 k-mesh moved r²SCAN's formation energies of seven defects by up to 0.03 eV (about 1%) in a stack on Si that is 12 Å wide, and a Si vacancy's by 0.18 eV (about 5%) in one of 11 Å. The search for forms had one round unless the method says two, and it can miss a lower one, above all in a glass. After one round, a harder search put some charge over 0.1 eV lower in r²SCAN in 18 of 70 random defects, by 0.55 eV on average (19% of those formation energies) and up to 1.3. After two, a third round did so in 8 of 50 others, by 0.47 eV on average (23% of those formation energies) and up to 1.0. A state with fewer than two unpaired electrons had our DFT code's light search for lower electronic states, and its standard one lowered none of 180 such states. In 139 defects, VASP's r²SCAN levels on the same structures differed by 0.02 eV on average (0.8% of the first layer's HSE06 gap).", "notes": ["Other charges were tried only in r²SCAN, which gave none that HSE06 took up. This cell can't show a shallow level.", "In HSE06 the conduction band of Si reaches into the gap of Si₀.₅Ge₀.₅, to 0.61 eV, so a level or a Fermi level over that lies in that band."], "conventions": "Edges, levels and orbitals count from each functional's own valence edge of Si₀.₅Ge₀.₅, where that layer comes nearest to the defect. A formation energy has the Fermi level there, and exchanges atoms with Ge and Si. A solid element has its r²SCAN structure, a dense k-mesh, and no spin unless it's Cr, Mn, Fe, Co or Ni. Atoms keep their numbers in the clean stack. The near atoms' places count from the defect's centre, with z across the layers. Each is at its periodic image nearest that, so a bond may cross the cell's edge. An IAO charge is an atom's charge in our DFT code's intrinsic atomic orbitals.", "the_site_in_the_clean_stack_in_HSE06": {"atoms": [{"atom": "Si123", "bonds_angstrom": ["Si 2.343", "Si 2.355", "Si 2.356", "Ge 2.393"], "bond_angles_degrees": [108.2, 109.0, 109.5, 109.8, 109.9, 110.3], "iao_charge": 0.02}]}, "band_edges_eV": {"HSE06": {"Si₀.₅Ge₀.₅": {"valence": 0.0, "conduction": 0.73}, "Si": {"valence": -0.51, "conduction": 0.61}}, "HISS": {"Si₀.₅Ge₀.₅": {"valence": 0.0, "conduction": 0.98}, "Si": {"valence": -0.55, "conduction": 0.86}}, "TASK": {"Si₀.₅Ge₀.₅": {"valence": 0.0, "conduction": 0.72}, "Si": {"valence": -0.49, "conduction": 0.51}}, "r²SCAN": {"Si₀.₅Ge₀.₅": {"valence": 0.0, "conduction": 0.42}, "Si": {"valence": -0.48, "conduction": 0.28}}, "G₀W₀ from HSE06, in the bulk crystal, on HSE06's scale, with no like correction to the defect's levels": {"known_error": "G₀W₀'s edges aren't shown to be better than the hybrids'. It has no vertex terms or vibrations, its gap of Si is 1.41 eV, or 26% over the 1.12 measured at room temperature, and a start from r²SCAN made seven crystals' gaps 6 to 15% narrower.", "Si₀.₅Ge₀.₅": {"valence": -0.55, "conduction": 0.42}, "Si": {"valence": -1.06, "conduction": 0.35}}}, "lowest held charges as the Fermi level rises through the gap of Si₀.₅Ge₀.₅": {"HSE06": ["0"], "HISS": ["0"], "TASK": ["0"], "r²SCAN": ["0"]}, "charge_states": [{"charge": "0", "formation_energy_eV": {"HSE06": 0.04, "HISS": 0.01, "r²SCAN": 0.03}, "in_HSE06": {"net_spin_moment_mu_B": 0, "atoms": [{"atom": "Ge241", "bonds_angstrom": {"Si113": 2.381, "Si134": 2.392, "Si138": 2.393, "Ge119": 2.435}, "bond_angles_degrees": [108.1, 109.0, 109.5, 109.9, 110.0, 110.3], "iao_charge": -0.07}], "new_bonds_angstrom": {"Si113–Ge241": 2.38, "Ge119–Ge241": 2.43, "Si134–Ge241": 2.39, "Si138–Ge241": 2.39}, "largest_move_of_a_host_atom_angstrom": {"within 5 Å": 0.04, "beyond": 0.01}, "included_correction_for_periodic_images_eV": 0.0, "near_atoms_angstrom": {"Ge241": [0.0, 0.0, 0.0], "Si113": [-1.83, -0.61, -1.4], "Si134": [-0.6, 1.87, 1.36], "Si138": [0.64, -1.85, 1.38], "Ge119": [1.87, 0.63, -1.43], "Si126": [-3.61, -1.21, 0.01], "Si146": [-2.41, 1.24, 2.73], "Si143": [-1.19, -2.44, 2.72], "Si128": [1.27, -3.64, 0.01], "Si144": [1.23, 2.45, 2.73], "Si148": [2.46, -1.21, 2.73], "Si127": [-1.2, 3.68, -0.03], "Ge103": [-1.16, -2.4, -2.81], "Si129": [3.68, 1.23, 0.01], "Ge106": [-2.41, 1.24, -2.8], "Si104": [1.22, 2.47, -2.8], "Si108": [2.47, -1.22, -2.82]}}, "change of HSE06's formation energy in a cell of twice the area, eV": 0.0}], "charges_tried_and_not_held": {"r²SCAN": {"+2": "a hole lay in the stack's own filled states, wholly or in part", "+1": "a hole lay in the stack's own filled states, wholly or in part"}}, "agreement_of_the_functionals": {"formation_energies_of_one_sign": "1 of 1"}, "run_times": ["r²SCAN relaxation in our DFT code, 5 runs (240 atoms): 43 to 278 s each on 16 vCPUs (AMD EPYC, Intel Xeon).", "search of the defect's forms with the learned potential PET-MAD, 2 runs (240 atoms): 156 to 180 s each on 16 vCPUs (Intel Xeon).", "r²SCAN single point with a search for lower states in our DFT code, 2 runs (240 atoms): 144 to 445 s each on 16 vCPUs (AMD EPYC, Intel Xeon).", "r²SCAN rough single points on the proposed forms in our DFT code (240 atoms): 114 s on 16 vCPUs (Intel Xeon).", "relaxations with a learned potential, and not DFT, 2 runs (240 atoms): 4 to 5 s each on one shared H100.", "HSE06 relaxation in our DFT code, 2 runs (240 to 480 atoms): 14 to 33 s each on one H200.", "HSE06 single point with a search for lower states in our DFT code (240 atoms): 37 s on one H200.", "HSE06 relaxation in our DFT code (240 atoms): 212 s on 32 vCPUs (Intel Xeon).", "HSE06 single point with a search for lower states in our DFT code (240 atoms): 915 s on 32 vCPUs (AMD EPYC).", "HISS single point with a search for lower states in our DFT code (240 atoms): 950 s on 32 vCPUs (AMD EPYC).", "HISS single point with a search for lower states in our DFT code (240 atoms): 59 s on one H100.", "TASK single point with a search for lower states in our DFT code, 2 runs (240 atoms): 131 to 344 s each on 16 vCPUs (AMD EPYC, AMD EPYC 9755).", "HSE06 relaxation in our DFT code (480 atoms): 40 s on one H100."]}